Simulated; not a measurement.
{"formula": "Sc5Se4S", "space_group": "I4/m", "property": "plasma frequency and Fermi velocity", "method": {"name": "r²SCAN", "program": "The DFT code and BoltzTraP2 26.3.1", "known_error": "In our tests on 28 metals, its plasma frequencies missed the measured ones by 13% in the median and were mostly too high, most of all in the magnets Fe and FeSn, at 1.7 and 2.6 times the measured."}, "notes": ["BoltzTraP2 interpolated the bands from 395 irreducible k-points. The sums over the Fermi surface are at 300 K, without spin–orbit coupling. The plasma frequency is Drude's, unscreened. All electrons are taken to have one mean free path λ, which isn't calculated. Correlations that make electrons heavier are left out."], "structure": {"cell": {"a": 8.586, "c": 5.397}, "sites": [["Sc", "2a", 0, 0, 0], ["Sc", "8h", 0.2261, 0.4062, 0], ["Se", "8h", 0.0937, 0.6969, 0], ["S", "2b", 0, 0, 0.5]], "relaxed_in": "r²SCAN", "starting_structure": "a calculated one from the Alexandria database"}, "values": {"plasma_frequency_eV": 3.82, "rms_fermi_velocity_1e5_m_per_s": 5.5, "resistivity_times_mean_free_path_1e-16_ohm_m2": 19.9, "lowest_plasma_frequency_eV": 2.56, "highest_plasma_frequency_eV": 5.54, "resistivity_times_mean_free_path_along_best_axis_1e-16_ohm_m2": 10.6, "resistivity_times_mean_free_path_along_worst_axis_1e-16_ohm_m2": 35.4}, "ground_state": {"method": "r²SCAN", "program": "dft", "energy_above_hull_meV_per_atom": 36, "magnetic_order": "none"}, "notes_on_the_results": {"notes": ["The plasma frequency is 2.56 eV in the ab plane and 5.54 along c, with a root mean square of 3.82. On their own k-mesh, these sums have 0.37 states per eV and atom at the Fermi level.", "The resistivity times λ is 35.4 × 10⁻¹⁶ Ω m² in the ab plane and 10.6 along c, with a harmonic mean of 19.9."]}, "run_times": {"this_property": ["r²SCAN single point with band energies (10 atoms, 256 k-points, bands at 56 k-points): 18 s on 4 vCPUs (AMD EPYC).", "r²SCAN single point with band energies, 4 runs (10 atoms, 256 k-points): from 11 s (bands at 168 k-points) to 18 s (bands at 395 k-points) on 16 vCPUs (AMD EPYC), summing to 60 s.", "BoltzTraP2, band interpolation and Boltzmann transport, 3 runs (10 atoms, 7 bands): from 3 s (56 irreducible k-points) to 4 s (395 irreducible k-points) on 4 vCPUs (AMD EPYC), summing to 10 s.", "Together these used 18 vCPU-minutes."]}}